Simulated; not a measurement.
{"guest": "Ge", "face": "CoSi(100)", "about": "Ge in place of Co, from the face inwards. That bears on whether it gathers at the face of a growing film of CoSi, or is buried in it. The face was cut from the crystal with a = 4.42 Å, with Co and Si outermost. In r²SCAN+rVV10 a thinner clean slab has a lower magnetic state, which isn't used.", "method": "Plane-wave PAW DFT in VASP 6.6.1, with its usual datasets at 450 eV. rev-vdW-DF2 made the structures, from the proposals of the learned potential PET-MAD. RPBE, BEEF-vdW and r²SCAN+rVV10 are single points on those, with all lengths scaled to each one's own lattice. The face is an ideal one, in a small cell with no other defect, and energies are electronic unless they say otherwise. The slab is Co40Si40, 9.7 Å thick with its lowest 24 atoms held, in a cell of 0.78 nm² by 23.3 Å. Its k-mesh is 3×3 for structures and 4×4 shifted for energies, which are extrapolated from a Gaussian smearing of 0.2 eV, and have a dipole correction. The slab's runs have no spin, and each state was tested for a magnet from one start in rev-vdW-DF2. Against rev-vdW-DF2's, lengths are +0.9% in RPBE, +0.3% in BEEF-vdW, -0.9% in r²SCAN+rVV10. The guest is counted from solid Ge, and the atom that it replaces from ferromagnetic solid Co, which needn't be in equilibrium with this compound.", "search": "One Co atom was replaced in each of 4 of its planes. At each site, PET-MAD relaxed 32 starts up to 1.5 Å off the site, and DFT the lowest one or two that stayed within 2.4 Å of it and left the other atoms on theirs. Any structure in which whole planes of the film had slid was set aside, even if lower, since these values are for the unfaulted film. The guest may be lower between the atoms, on top of the face, or where a neighbour has filled the site, none of which is sought here, and nor is any barrier.", "known_errors": ["Our check against measurements, mostly quoted ones, had only lone atoms in pure metals, with no halogen and only two on a lattice site. It added the interstitials' zero-point energies. For the deepest H's energy against the enthalpy of solution in the bulk, in 14 cases (H), rev-vdW-DF2 was off by a mean 0.11 eV (24% of their mean size), and by 21% in the changes between them, which met our mark. The first figure is 42% in RPBE, 52% in BEEF-vdW and 23% in r²SCAN+rVV10. For the face's state against the deepest, beside the enthalpy of segregation, in 15 cases (C, S, Si and H), rev-vdW-DF2 was off by a mean 0.29 eV (23% of their mean size), and by 56% in the changes between them, which missed our mark. The first figure is 25% in RPBE, 25% in BEEF-vdW and 30% in r²SCAN+rVV10. Those on a lattice site were off by 0.70 eV (50%) and 0.75 eV (79%), against measurements that we had marked beforehand as weak.", "In random samples, the differences between a case's states and tops moved by a mean 0.01 eV (1% of their mean size) and at most 0.10 eV, in 174 cases, with two more k-points each way in rev-vdW-DF2. Lone atoms' formation energies then moved by a mean 0.01 eV (1% of their mean size) and at most 0.14 eV, in 171 cases. The Bader charges' grid wasn't tested.", "Our DFT code, a second code with its own datasets, differed on the energies between states and tops by a mean 0.02 eV (1% of their mean size) and at most 0.14 eV, in 122 cases, and in r²SCAN+rVV10 by a mean 0.02 eV (1% of their mean size) and at most 0.15 eV, in 122 cases. It didn't repeat the formation energies.", "On lattice sites, a larger slab moved those differences in rev-vdW-DF2 by a mean 0.11 eV (13% of their mean size) and at most 0.53 eV, in 18 cases, and the formation energies by a mean 0.09 eV (5% of their mean size) and at most 0.59 eV, in 20 cases.", "Between the atoms, a larger slab moved those differences in rev-vdW-DF2 by a mean 0.08 eV (4% of their mean size) and at most 0.37 eV, in 9 cases, and the formation energies by a mean 0.05 eV (4% of their mean size) and at most 0.20 eV, in 9 cases.", "With three times the starts, on the same potential, 1 of 119 states and 1 of 15 tops were new or over 0.05 eV lower."], "sites": [{"site_under_the_outermost_atoms_Å": 0.1, "the_guest_lies": "in the site", "formation_energy_eV": {"rev-vdW-DF2": 0.38, "RPBE": 0.46, "BEEF-vdW": 0.42, "r²SCAN+rVV10": 0.35, "range": "0.11 eV, 27% of their mean size", "signs": "agree"}, "energy_over_that_at_4.3_Å_eV": {"rev-vdW-DF2": -3.16, "RPBE": -3.01, "BEEF-vdW": -3.13, "r²SCAN+rVV10": -3.29, "range": "0.28 eV, 9% of their mean size", "signs": "agree"}, "in_rev-vdW-DF2": {"move_off_the_site_Å": 0.65, "height_over_the_clean_face's_outermost_atoms_Å": 0.56, "nearest_neighbours_Å": {"Si": [2.47, 2.55, 2.74, 2.78, 2.98], "Co": [2.7, 2.96, 3.0]}, "bader_charge_e": 0.01, "largest_move_of_a_film_atom_Å": 0.23, "it_and_its_neighbours_Å": "Ge 0.00 0.00 0.56; Si -2.10 -0.24 -0.74; Si 1.09 2.25 0.03; Co -1.16 2.01 -0.83; Si 2.43 -0.20 -0.69; Si 1.05 -2.52 0.01; Co -1.12 -2.35 -0.87; Si 0.19 -1.09 -2.22; Co 1.04 1.05 -2.06"}}, {"site_under_the_outermost_atoms_Å": 0.9, "the_guest_lies": "beside or over the vacancy, rather than in it", "formation_energy_eV": {"rev-vdW-DF2": 0.66, "RPBE": 0.72, "BEEF-vdW": 0.77, "r²SCAN+rVV10": 0.58, "range": "0.19 eV, 28% of their mean size", "signs": "agree"}, "energy_over_that_at_4.3_Å_eV": {"rev-vdW-DF2": -2.87, "RPBE": -2.75, "BEEF-vdW": -2.78, "r²SCAN+rVV10": -3.06, "range": "0.31 eV, 11% of their mean size", "signs": "agree"}, "in_rev-vdW-DF2": {"move_off_the_site_Å": 1.9, "height_over_the_clean_face's_outermost_atoms_Å": 1.03, "nearest_neighbours_Å": {"Si": [2.47, 2.63, 2.9, 3.0], "Co": [2.58, 2.69]}, "bader_charge_e": 0.07, "largest_move_of_a_film_atom_Å": 0.18, "it_and_its_neighbours_Å": "Ge 0.00 0.00 1.03; Si 2.19 0.10 -0.09; Co 1.18 -2.02 -0.04; Si -2.45 0.05 0.08; Co 1.18 2.17 -0.04; Si -0.99 -2.19 -0.59; Si -0.95 2.25 -0.72"}}, {"site_under_the_outermost_atoms_Å": 3.0, "the_guest_lies": "in the site", "formation_energy_eV": {"rev-vdW-DF2": 2.88, "RPBE": 2.87, "BEEF-vdW": 2.98, "r²SCAN+rVV10": 2.95, "range": "0.11 eV, 4% of their mean size", "signs": "agree"}, "energy_over_that_at_4.3_Å_eV": {"rev-vdW-DF2": -0.66, "RPBE": -0.6, "BEEF-vdW": -0.57, "r²SCAN+rVV10": -0.68, "range": "0.11 eV, 18% of their mean size", "signs": "agree"}, "in_rev-vdW-DF2": {"move_off_the_site_Å": 0.34, "height_over_the_clean_face's_outermost_atoms_Å": -2.74, "nearest_neighbours_Å": {"Co": [2.41, 2.45, 2.6, 2.66, 2.8], "Si": [2.5, 2.53, 2.59, 2.59, 2.63, 2.65, 2.76]}, "bader_charge_e": 0.09, "largest_move_of_a_film_atom_Å": 0.53, "it_and_its_neighbours_Å": "Ge 0.00 0.00 -2.74; Co 0.87 -1.30 -0.91; Co -1.23 2.03 -2.13; Si -2.41 -0.01 -2.07; Si 0.95 2.33 -2.94; Si 2.48 -0.05 -2.00; Si 0.89 -2.43 -2.95; Co -1.28 -2.19 -2.19; Si -1.39 -1.47 -4.42; Si 0.01 0.74 -5.29; Co 2.07 0.77 -4.22; Si 0.00 0.90 -0.13; Co -2.19 0.77 -4.31"}}, {"site_under_the_outermost_atoms_Å": 4.3, "the_guest_lies": "in the site", "formation_energy_eV": {"rev-vdW-DF2": 3.54, "RPBE": 3.47, "BEEF-vdW": 3.55, "r²SCAN+rVV10": 3.64, "range": "0.17 eV, 5% of their mean size", "signs": "agree"}, "in_rev-vdW-DF2": {"move_off_the_site_Å": 0.05, "height_over_the_clean_face's_outermost_atoms_Å": -4.31, "nearest_neighbours_Å": {"Si": [2.51, 2.52, 2.53, 2.55, 2.59, 2.6, 2.61], "Co": [2.54, 2.57, 2.63, 2.64, 2.66, 2.67]}, "bader_charge_e": 0.02, "largest_move_of_a_film_atom_Å": 0.26, "it_and_its_neighbours_Å": "Ge 0.00 0.00 -4.31; Si -1.44 1.44 -2.85; Si -2.35 -0.02 -5.22; Si 0.89 2.37 -4.37; Co 2.07 -0.87 -3.11; Si 0.04 -0.87 -1.92; Co -1.22 -2.07 -5.21; Si 0.94 -2.41 -4.35; Si 2.41 -0.02 -5.28; Si 0.01 -0.92 -6.76; Co 0.89 1.25 -6.44; Co 0.84 1.33 -2.19; Co -2.17 -0.83 -3.03; Co -1.29 2.17 -5.19"}}], "doubts": ["Some of these results are doubtful; see the notes after them."], "notes_on_the_results": {"doubts": ["The clean slab may be a magnet, as its test with spin gave no usable energy.", "The state at 3.0 Å isn't the lowest that was found. A structure with one of the film's atoms moved by over 1.5 Å lies 1.00 eV lower, in rev-vdW-DF2 on the structures' mesh, and such structures weren't sought for themselves."]}, "run_times": ["rev-vdW-DF2 single points on a crystal at several volumes in VASP, 3 runs (2 to 8 atoms): 432 to 756 s each on 16 vCPUs (AMD EPYC).", "RPBE single points on a crystal at several volumes in VASP, 3 runs (2 to 8 atoms): 40 to 93 s each on 16 vCPUs (AMD EPYC).", "BEEF-vdW single points on a crystal at several volumes in VASP, 3 runs (2 to 8 atoms): 399 to 598 s each on 16 vCPUs (AMD EPYC).", "r²SCAN+rVV10 single points on a crystal at several volumes in VASP, 3 runs (2 to 8 atoms): 207 to 354 s each on 16 vCPUs (AMD EPYC).", "a search with the learned potential PET-MAD, 5 runs (80 atoms): 91 to 114 s each on 16 vCPUs (AMD EPYC).", "rev-vdW-DF2 relaxation of a slab in VASP, with the learned potential PET-MAD choosing the steps, 8 runs (80 atoms): 770 to 1,742 s each on 16 vCPUs (AMD EPYC, Intel Xeon).", "rev-vdW-DF2 single point on a slab in VASP, with Bader's charges by critic2, 5 runs (80 atoms): 724 to 942 s each on 16 vCPUs (AMD EPYC).", "RPBE, BEEF-vdW and r²SCAN+rVV10 single points on a slab in VASP, 5 runs (80 atoms): 2,099 to 5,153 s each on 16 vCPUs (AMD EPYC, Intel Xeon).", "rev-vdW-DF2 test for spin in VASP, 5 runs (80 atoms): 3,014 to 11,097 s each on 16 vCPUs (AMD EPYC, Intel Xeon)."]}